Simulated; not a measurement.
{"formula": "Cu2SiSeS2", "space_group": "Imm2", "property": "point defect", "of": {"defect": "Si on Cu's site"}, "method": {"name": "r²SCAN supercell at one k-point, searched from several starting structures in PBEsol, corrected for its size, and set against HSE06's band edges", "program": "VASP 6.6.1, with our DFT code for the band edges and the permittivity, and pydefect 0.10.1 for the correction", "known_error": "This sort of defect wasn't checked systematically, but donors' levels deeper than 0.1 eV were 0.4 eV from measured ones on average, and anion vacancies' 0.6 eV; formation energies were 0.5 eV off for Schottky and Frenkel pairs, nearly all in halides, and a like calculation of neutral oxygen vacancies was 0.8 eV off."}, "notes": ["Charges from +3 to −3 were calculated, in a supercell of 54 atoms whose images lie 11.1 Å apart. There, at one mean-value k-point, away from Γ, VASP relaxed 25 defect structures with PBEsol, and then, with r²SCAN, the best at each charge that the defect held. A relaxation stops, often at its first step in the second functional, once it is predicted to gain under 4 meV more in the first or 8 meV in the second, and that gain is counted. One that runs out of steps may have up to 50 meV left. The size correction (after Kumagai and Oba) uses a static permittivity of 9.8 to 12.5 by axis.", "The remaining notes are on the crystal's structure and ground state.", "r²SCAN puts Cu's and Ag's filled d levels too high, so such a compound's gap is typically 0.6 to 1.1 eV too narrow, and can close."], "caution": "Some of these results are doubtful; see the notes after them.", "values": {"host_band_gap_eV": 1.26, "stable_charges": [3, 1, 0, -1], "further_charges_may_be_stable": true, "transition_levels": [{"charges": "+3/+1", "above_valence_band_eV": 0.12, "below_conduction_band_eV": 1.14}, {"charges": "+1/0", "above_valence_band_eV": 1.04, "below_conduction_band_eV": 0.23}, {"charges": "0/-1", "above_valence_band_eV": 1.08, "below_conduction_band_eV": 0.19}], "formation_energy_with_fermi_level_at_valence_band_top_eV": {"+3": 2.02, "+2": 2.16, "+1": 2.27, "0": 3.3, "-1": 4.38, "-2": 6.42}, "formation_energy_with_fermi_level_in_mid_gap_eV": 2.9, "growth_for_these_energies": {"favours_the_defect": "most", "chemical_potentials_from_elements_at_0_K_eV": {"Si": -0.33, "Cu": -0.02}, "in_equilibrium_with": ["solid Cu₄Si from our own calculations", "solid Cu₅Si₂S₇ (structure by analogy)", "solid SiSe₂ (structure by analogy)"]}, "unpaired_electrons": {"+3": 0, "+1": 0, "0": 1, "-1": 0}, "capture_of_a_carrier": {"charge_before": 0, "captures": "hole", "zero_phonon_line_eV": 1.04, "relaxation_energy_eV": 0.35, "mean_phonon_energy_meV": 25, "huang_rhys_factor": 14.3, "classical_barrier_to_nonradiative_capture_eV": 0.34, "emission_peak_if_radiative_eV": 0.69, "emission_width_at_300_K_eV": 0.33}}, "structure": {"cell": {"a": 3.745, "b": 11.056, "c": 5.371}, "sites": [["Cu", "4d", 0, 0.3252, 0], ["Si", "2a", 0, 0, 0.0602], ["Se", "2b", 0, 0.5, 0.2856], ["S", "4d", 0, 0.1631, 0.2632]], "relaxed_in": "r²SCAN", "starting_structure": "a calculated one, made by putting other elements into a structure from the Materials Project or the Crystallography Open Database and relaxing it with the learned potential PET-OMat"}, "ground_state": {"method": "r²SCAN", "program": "our DFT code", "energy_above_hull_meV_per_atom": 5, "magnetic_order": "none"}, "notes_on_the_results": {"notes": ["Aligned by the mean electrostatic potential, HSE06's valence-band top lies 0.69 eV below r²SCAN's, and its conduction-band bottom 0.07 eV above r²SCAN's, whose gap is 0.50 eV with the supercell's settings. Unless it is said below, a deep level stays put while those edges move, so its depth changes by that edge's shift.", "The level (+3/+1) takes more than one electron at once, but there the charge +2 lies 0.02 eV higher, so near that a negative U isn't shown.", "At a charge of +3, it has 3 S at 2.20 Å and 1 Se at 2.37 Å, where Cu had 3 S at 2.27 Å and 1 Se at 2.47 Å. At a charge of +1, it has 3 S at 2.31 to 2.58 Å and 1 Se at 2.97 Å, where Cu had 3 S at 2.27 Å and 1 Se at 2.47 Å, and lies 0.7 Å off the site. At a charge of 0, with one unpaired electron and 48% of the atoms' spin on two Si and one S, it has 3 S at 2.35 to 2.42 Å and 1 Si at 2.49 Å, where Cu had 3 S at 2.27 Å and 1 Se at 2.47 Å (of which 1 Se is now 3.30 Å away), and lies 1.0 Å off the site. At a charge of −1, it has 2 S at 2.30 to 2.53 Å, 1 Si at 2.36 Å and 1 Cu at 2.46 Å, where Cu had 3 S at 2.27 Å and 1 Se at 2.47 Å (of which 1 Se is now 3.16 Å away and 1 S is now 2.90 Å away), and lies 1.2 Å off the site, and one S atom has moved 1.0 Å away from the defect's site.", "These energies put the crystal 5 meV per atom above its competing phases of other formulas, which is within the functional's error, so it is taken as level with them, which narrows the chemical potentials' range or fixes them.", "At a charge of 0 the defect can capture a hole from the valence-band top, which frees 1.04 eV. The atoms then move, by 5.6 amu^½ Å in mass-weighted distance, and give 0.35 eV to phonons, so the emission peaks at 0.69 eV. Of that relaxation, 0.03 eV is the correction for the cell's size, mostly for the ions' polarisation beyond it. The motion and its forces are only those within the cell. By the forces that set off that motion, the phonons' mean energy is 25 meV, and so the Huang–Rhys factor is 14. That makes the band 0.22 eV wide at half its height in the cold, and 0.33 eV at 300 K. The two states' parabolas cross 0.34 eV up, which is the classical barrier to capture without light. Any error in HSE06's gap passes into these energies. Stiff modes rule the phonons' mean energy, so the Huang–Rhys factor is a lower bound. In our tests in GaN, this method's emission peaks were 0.15 to 0.9 eV too low.", "That near the valence-band top, and at so high a charge, (+3/+1) may not lie in the gap at all, given the error of the correction for the cell's size.", "With the Fermi level at the valence-band top, the formation energy is 8.36 eV at a charge of −3. By these runs that charge is never stable, and in a larger cell the defect may not keep it.", "The size correction reaches 1.7 eV, so the energy at a charge of +3 is less sure. The level (+3/+1) lies inside r²SCAN's own valence band, and would leave the gap if it moved with that edge to HSE06's. The charge 0 is stable by only 0.02 eV, which is within this method's error, so it may not be stable at all. Only the nearest neighbours are listed, so longer bonds may be left out.", "Another form of this crystal is 5 meV per atom lower, so this one may be unstable to a distortion that this supercell can't hold."]}, "run_times": {"this_property": ["Our DFT code, r²SCAN single point (6 atoms, 72 k-points): 6 s on 4 vCPUs (Intel Xeon 6975P-C).", "Our DFT code, HSE06 single point with band energies (6 atoms, 135 k-points, bands at 1 k-point): 36 s on 16 vCPUs (AMD EPYC).", "Our DFT code, r²SCAN single point with band energies (6 atoms, 243 k-points, bands at 4 k-points): 10 s on 4 vCPUs (AMD EPYC).", "Our DFT code, r²SCAN DFPT Γ-point phonons, permittivity and Born charges with their ground state (6 atoms, 320 k-points, further k-points of its own for the field's response): 2.4 min on 4 vCPUs (Intel Xeon 6975P-C).", "pydefect, finite-size charge corrections, 30 runs: 2 to 3 s each on 4 vCPUs, summing to 72 s.", "Its runs, timed or not, include those on the perfect crystal, and any on an element, but not those behind its hull of competing phases."]}}